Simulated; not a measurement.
{"defect": "O in place of C", "place": "2.1 Å inside the electrode from interface 1", "stack": "monoclinic HfO₂(001) between Ti₃AlC(001) electrodes", "series": ["O in place of C, in a stack of monoclinic HfO₂(001) between Ti₃AlC(001) electrodes, by its depth", "The electrode's outermost C site at interface 1, in a stack of monoclinic HfO₂(001) between Ti₃AlC(001) electrodes, by what takes it"], "model": "The clean cell has 276 atoms and an area of 132 Å², with sides of 11.5 and 11.6 Å. It repeats the electrode and the oxide with no vacuum, so it's a shorted capacitor with two interfaces, whose outer planes of metal are 18.8 Å apart. The electrode is 5 atomic planes of cubic antiperovskite Ti₃AlC(001), ending in its planes of Ti and Al, as a stand-in for TiAlC. It's strained by −1.7% and −3.0% in the plane, to fit the oxide, which has r²SCAN's lattice. The oxide has its exact formula, with no further oxygen for the electrode. From interface 1 to 2, its planes of 10 cations have 10, 20, 20, 20, 20, 20 and 10 O atoms before, between and after them. The learned potential PET-MAD annealed its faces from 2200 K, with springs that kept the electrode whole and the layers from mixing. r²SCAN took the lowest of 2 such stacks, tried 14 local disturbances on it (none of the last round lowered it by over 0.06 eV), and relaxed its atoms and period. It is one model, and a real interface has many structures.", "method": "Plane-wave PAW DFT, with waves that fade out about a cutoff of 510 eV and end at 561, a shifted 2×2×1 k-mesh and 0.2 eV of Gaussian smearing, extrapolated to none. The meta-GGA r²SCAN relaxed all the atoms. The screened hybrid HSE06, the meta-GGA LAK and the GGA PBEsol are single points on its structures. Each functional's last run had a search for lower electronic states, and a free spin unless a note says otherwise. A hybrid gives the oxide the widest gap of these, and is the least suited to the metal. The learned potential PET-MAD relaxed 11 starts at this site. r²SCAN relaxed 2 of the resulting forms. Before r²SCAN's lowest form was chosen, another learned potential relaxed 64 distortions of the best so far, which gave no new form to try. The lattice is the clean stack's. Every formation energy includes r²SCAN's step to a 4×4×1 mesh, which is −0.01 eV. The oxide's band edges are its bulk's in the same functional, lined up by the potential at its inner atoms. The cell is neutral, so any charge on the defect comes from the electrodes, whose Fermi level sets it. Every value is for this cell's 7.5 × 10¹³ defects per cm², with no correction to a lone defect. Inside the oxide that density favours smaller charges, lowers a positive defect's levels and raises a negative one's. No value has vibrations or temperature.", "known_errors": "Against 10 measured barriers for electrons, in stacks with stoichiometric interfaces, HSE06 was 1.34 eV off on average (42% of their size), mostly too low. That failed our check, as it did no better between like cases than predicting no change. Against 8 measured barriers for electrons, in stacks with oxidised interfaces, HSE06 was 0.80 eV off on average (25% of their size), mostly too low. That failed our check, as it did no better between like cases than predicting no change. A defect's shift of the barrier had the measured sign in 9 of 9 cases in HSE06, as a median over sites, though 7 of those medians were under 0.1 eV. No formation energy or size of a shift was checked. Where this model's barriers differ from a real gate's, a defect inside the oxide can take another charge there, and its energy differs by about its charge times that. In r²SCAN, doubling the cell's area (at one k-point) lowered the formation energies of charged defects inside the oxide by 0.07 to 0.21 eV in HfO₂ (four cases, averaging 3.5% of their mean size) and by 0.4 to 0.5 eV in SiO₂ (three, 23%). It moved two in amorphous Al₂O₃ by −0.1 and +0.7 eV, the second of which had rebuilt the small cell's glass, and two at an interface by up to 0.06 eV. A harder search, from other random starts, agreed within 0.02 eV in 22 of 23 sampled cases, and lowered one O vacancy in a glass by 1.4 eV (23%). Both used only PET-MAD. Further starts from another learned potential lowered 5 of 50 cases by over 0.1 eV, by a median of 0.4 eV (19%) and up to 4.8, and the method says whether this case had those. No search annealed, so a lower form can still be missed, above all in a glass.", "notes": ["In PBEsol the oxide's inner atoms hold a little charge at the Fermi level, in the tails of the electrode's states or in states of their own.", "With a free spin HSE06 makes a false magnet of this electrode (0.12 μB on its average atom), so its values here have no spin."], "conventions": "A formation energy exchanges atoms with O₂ molecules and graphite. A solid element has its r²SCAN structure and no spin. Edges and peaks count from the Fermi level, and the near atoms' places from the defect, with z rising through the oxide from interface 1 to 2. The barrier runs from the Fermi level to the oxide's conduction edge. The bands' shift fades towards a far electrode because the two are shorted. The barrier's shift follows that of the bands back to the nearer interface, and a positive one raises the electrode's effective work function.", "the_site_in_the_clean_stack_in_r²SCAN": [{"atom": "C64", "bonds_angstrom": ["Ti 2.02", "Ti 2.04", "Ti 2.05", "Ti 2.06", "Ti 2.09", "Ti 2.10"], "bader_charge": -2.28}], "formation_energy_eV": {"HSE06": -2.82, "LAK": -3.46, "r²SCAN": -3.51, "PBEsol": -3.41}, "electron_barrier_of_the_clean_interface_eV": {"HSE06": 0.85, "LAK": 0.69, "r²SCAN": 0.57, "PBEsol": 0.41}, "shift_of_that_barrier_eV": {"HSE06": 0.02, "LAK": 0.03, "r²SCAN": 0.03, "PBEsol": 0.01}, "agreement_of_the_functionals": {"formation_energy": "the same sign in all, with a spread of 0.69 eV, or 21% of its mean size", "shift_of_the_barrier": "within 0.02 eV of zero in some, with a spread of 0.02 eV"}, "relaxed_structure": {"r²SCAN": {"bonds_angstrom": {"O277": {"Ti63": 2.02, "Ti72": 2.02, "Ti62": 2.04, "Ti65": 2.05, "Ti44": 2.08, "Ti84": 2.11}}, "largest_move_of_a_host_atom_angstrom": {"within 5 Å": 0.13, "beyond": 0.07}, "near_atoms_angstrom": {"O277": [0.0, 0.0, 0.0], "Ti63": [1.33, -1.51, 0.06], "Ti72": [-1.44, 1.43, 0.05], "Ti62": [1.47, 1.42, -0.03], "Ti65": [-1.47, -1.42, 0.16], "Ti44": [-0.12, -0.1, -2.08], "Ti84": [0.03, 0.09, 2.11], "Al83": [2.9, -0.08, 1.85], "Al89": [0.01, 2.84, 1.95], "Al91": [-2.76, 0.09, 2.08], "Al43": [2.88, -0.01, -2.07], "Al49": [0.03, 2.91, -2.05], "Al51": [-2.88, 0.01, -2.1], "Al45": [-0.05, -2.89, -2.11], "Al85": [-0.07, -2.9, 2.14], "C58": [2.82, -2.87, -0.03], "C73": [-2.83, 2.89, 0.08]}}}, "other_minima_without_the_electronic_search": {"r²SCAN": [{"eV_higher": 0.11, "bonded_to": "five Ti"}]}, "electrons": {"HSE06": {"oxide_edges_nearest_the_defect_in_the_clean_stack_eV": {"valence": -4.83, "conduction": 0.85}, "bader_charges": {"O277": -1.59, "Ti63": 1.06, "Ti72": 1.05, "Ti62": 1.11, "Ti65": 1.04, "Ti44": 1.09, "Ti84": 0.92}, "their_changes_from_the_clean_stack": {"Ti63": -0.17, "Ti72": -0.13, "Ti62": -0.14, "Ti65": -0.14, "Ti44": -0.14, "Ti84": -0.16}, "shift_of_the_oxide's_bands_eV_by_distance_from_that_interface": {"4 Å": 0.02, "7 Å": 0.02, "9 Å": 0.01, "12 Å": 0.0, "15 Å": 0.0}}, "LAK": {"oxide_edges_nearest_the_defect_in_the_clean_stack_eV": {"valence": -4.11, "conduction": 0.69}, "bader_charges": {"O277": -1.54, "Ti63": 1.22, "Ti72": 1.21, "Ti62": 1.26, "Ti65": 1.19, "Ti44": 1.24, "Ti84": 1.01}, "their_changes_from_the_clean_stack": {"Ti63": -0.16, "Ti72": -0.13, "Ti62": -0.14, "Ti65": -0.15, "Ti44": -0.14, "Ti84": -0.2}, "spin_on_the_near_atoms_muB": 1.24, "shift_of_the_oxide's_bands_eV_by_distance_from_that_interface": {"4 Å": 0.03, "7 Å": 0.02, "9 Å": 0.01, "12 Å": 0.01, "15 Å": 0.0}}, "r²SCAN": {"oxide_edges_nearest_the_defect_in_the_clean_stack_eV": {"valence": -4.02, "conduction": 0.57}, "bader_charges": {"O277": -1.53, "Ti63": 1.09, "Ti72": 1.08, "Ti62": 1.13, "Ti65": 1.05, "Ti44": 1.1, "Ti84": 0.92}, "their_changes_from_the_clean_stack": {"Ti63": -0.15, "Ti72": -0.12, "Ti62": -0.13, "Ti65": -0.14, "Ti44": -0.13, "Ti84": -0.17}, "spin_on_the_near_atoms_muB": 1.24, "shift_of_the_oxide's_bands_eV_by_distance_from_that_interface": {"4 Å": 0.03, "7 Å": 0.02, "9 Å": 0.01, "12 Å": 0.0, "15 Å": 0.0}}, "PBEsol": {"oxide_edges_nearest_the_defect_in_the_clean_stack_eV": {"valence": -3.56, "conduction": 0.41}, "bader_charges": {"O277": -1.5, "Ti63": 0.95, "Ti72": 0.95, "Ti62": 0.98, "Ti65": 0.92, "Ti44": 0.95, "Ti84": 0.82}, "their_changes_from_the_clean_stack": {"Ti63": -0.13, "Ti72": -0.1, "Ti62": -0.11, "Ti65": -0.12, "Ti44": -0.12, "Ti84": -0.16}, "spin_on_the_near_atoms_muB": 0.45, "shift_of_the_oxide's_bands_eV_by_distance_from_that_interface": {"4 Å": 0.01, "7 Å": 0.01, "9 Å": 0.0, "12 Å": 0.0, "15 Å": 0.0}}}, "run_times": ["search of the defect's forms with the learned potential PET-MAD (276 atoms): 159 s on 16 vCPUs (AMD EPYC).", "relaxation with r²SCAN (276 atoms): 187 s on 16 vCPUs (AMD EPYC).", "single point with r²SCAN, 3 runs (276 atoms): 1,720 to 3,830 s each on 32 vCPUs (AMD EPYC).", "relaxation with r²SCAN, 3 runs (276 atoms): 1,048 to 1,432 s each on 32 vCPUs (AMD EPYC).", "relaxations with a learned potential, and not DFT (276 atoms): 9 s on one shared H100.", "single point with r²SCAN (276 atoms): 109 s on one H200.", "single point with r²SCAN (276 atoms): 71 s on one H100.", "single point with HSE06, 3 runs (276 atoms): 100 to 821 s each on one H200.", "single point with LAK, 2 runs (276 atoms): 1,757 to 2,091 s each on 32 vCPUs (AMD EPYC).", "single point with PBEsol, 2 runs (276 atoms): 1,761 to 3,371 s each on 32 vCPUs (AMD EPYC, Intel Xeon)."]}